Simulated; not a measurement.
{"formula": "Yb2Ti2O7", "space_group": "Fd-3m", "property": "the elastic constants, and the bulk, shear and Young's moduli", "method": {"name": "small strains, starting from the crystal as relaxed in revTPSS", "program": "VASP 6.6.1", "run_in": "revTPSS", "as_run": ["VASP strained the relaxed crystal, in revTPSS."], "in_general": "The cell is strained slightly along each independent direction, its atoms are relaxed, and the elastic constants are read from the stresses, in the ground state's own method and magnetic order. The moduli are Hill's means for a dense polycrystal at 0 K. They say how a perfect crystal gives at first, and nothing of when it yields or breaks. Our DFT code, VASP or ABINIT gives the forces and stresses, and our own scripts fit the constants to them. Outside our DFT code they also relax the atoms, and they correct VASP's stress for its cutoff.", "caveats": ["The ground state's runs didn't search the filling of the open d or f shell, so a state of lower energy, perhaps with a gap, may have been missed."]}, "notes": ["VASP strained the relaxed crystal, in revTPSS."], "structure": {"origin_choice": 2, "cell": {"a": 10.048}, "sites": [["Yb", "16c", 0, 0, 0], ["Ti", "16d", 0.5, 0.5, 0.5], ["O", "8a", 0.125, 0.125, 0.125], ["O", "48f", 0.4185, 0.125, 0.125]], "relaxed_in": "revTPSS", "starting_structure": "a measured one from the Crystallography Open Database"}, "values": {"bulk_modulus_in_GPa": null, "shear_modulus_in_GPa": null, "Young's_modulus_in_GPa": null}, "notes_on_the_results": {"notes": ["Stiffness: no result. A strained cell's calculation didn't finish."]}, "run_times": {"this_calculation": ["The learned potential PET-OMat, finite-difference Hessian to precondition DFT's relaxation (22 atoms): 14 s on 4 vCPUs (AMD EPYC).", "VASP, revTPSS relaxation in a fixed cell for the elastic constants, unfinished (22 atoms, 8×8×8 k-mesh, spin-polarised): 5.0 h on 32 vCPUs (AMD EPYC).", "Together these used 160 vCPU-hours."]}}